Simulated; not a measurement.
{"conductor": "Cu (fcc)", "boundary": "Σ9 (221)[1-10] symmetric tilt boundary", "disorientation_deg": 38.9, "guest": "Mo", "series": ["The resistance that guests add to the Σ9 (221)[1-10] symmetric tilt boundary of Cu (fcc)", "The resistance that Mo adds to conductors' grain boundaries"], "method": "Landauer transmission at zero bias between two semi-infinite perfect crystals, from plane-wave PAW DFT in our DFT code, in r²SCAN, PBEsol and LAK (the meta-GGA of Lebeda, Aschebrock and Kümmel), all on one structure. The junction's potential comes from a slab of 80 atoms, with about 15 Å or more of each crystal, k-points that span 38 Å or more, a Gaussian smearing of 0.1 eV and no search for lower electronic states. Each crystal's potential comes from a bulk run of its own. The plane waves fade out smoothly around 450 eV in r²SCAN, 360 eV in PBEsol and 570 eV in LAK. The conductance per area, G, is averaged over the electrons' energies at 300 K, with the atoms at rest, and is summed over 1,032 inequivalent k-points in r²SCAN, which the program refined. With G₁ and G₂ the perfect crystals' ballistic conductances, the specific resistance is 1/G − (1/G₁ + 1/G₂)/2, a formula that takes the arriving electrons' directions to be randomised. 1 fΩ m² is 10⁻¹⁵ Ω m². Those sizes and methods are of the cell with 5.21 guests per nm². The clean boundary has the same cutoffs, in its own repeat.", "structure_found_by": "The clean boundary is flat, ordered and at 0 K. 1,177 trials on interatomic potentials, ranked by the learned potential PET-MAD, proposed its forms. r²SCAN relaxed the best in a periodic bicrystal, whose boundaries are about 12 Å apart, and this is the lowest that ended soundly, or the simplest that ties with it. It was then set between two perfect crystals at r²SCAN's lattice, which were held at the offset of that bicrystal's grains, and r²SCAN relaxed the 18 Å between them again, in a slab with about 7 Å or more of each. At 1.3 guests per nm², a learned potential proposed the guest's sites, r²SCAN relaxed 6 of them, and the lowest sound one was taken. Each denser cell starts from that site in a smaller repeat, with no new search, so it needn't be the lowest form at its coverage, and whether it would form wasn't calculated. Every cell was relaxed as a bicrystal with guests at one of its two boundaries, whose grains could part and slide, and then between perfect crystals as the clean one was. The guests are an ordered array, and not a random one. Their moments are all parallel, and a cell that lost them in its first relaxation goes on without spin. Each spin's own resistance is what it would have alone, so those two don't combine into the total.", "tests": "On 15 ordered grain boundaries in 11 conductors, 25 Å of each crystal in the slab changed the resistance by at most 0.5%. Relaxing a region about 10 Å thicker around each of those boundaries changed its resistance by at most 2%. As a second code, SIESTA with TBtrans repeated 200 of our smaller ordered boundaries in PBEsol, on the same structures and by the same formula. Of those, 95 had a guest, and 183 were drawn at random. It gave no result on 2 more. Our DFT code's whole resistance differed from SIESTA's by a median 1.3%, and by at most 20%. In seven null tests, in which the guest was the host's own atom in a shaken supercell, the resistance came within 1.5% of the clean boundary's, and our margin for a real change is twice that. Without the refined run, what the guests add in the main method moved by a median 0.2% of the clean boundary's resistance, and by at most 3%, in 51 cells of 19 cases. A null test at copper's coherent twin was then 3.6% off, so without that run the margin is 7% at a boundary that reflects under a tenth.", "lab_check": "We found no usable measurement of what a known amount of an impurity adds to a boundary's resistance. On elemental metals' clean boundaries this method missed its lab check, as in earlier studies, since real polycrystals resisted up to several times as much.", "the_dilute_site": {"about": "In r²SCAN and PBEsol, on r²SCAN's structures, scaled to each method's lattice, at a fixed length and at 0 K. A negative energy favours the boundary over the guest's lowest site in the bulk. No such energy is given in RPBE, where another form or spin state of the guest at this boundary lies over 0.05 eV below this one. In 20 tests, twice the area moved such an energy by about 0.04 eV on average (3 to 6% of the mean size), and by 0.2 eV at most. The lab check above isn't of these energies.", "sort": "in place of Cu", "distance_from_the_boundary's_plane_A": 0.72, "segregation_energy_eV": {"r²SCAN": -0.2, "PBEsol": -0.2}}, "by_coverage": [{"guests_per_nm2": 1.3, "guests'_spacing_along_their_rows_and_between_those_A": [9.1, 8.4], "doubts": ["What a magnetic guest adds has differed up to tenfold between our functionals, and the main one needn't be the best. Outside MoSi2, our only test of such guests is that leaving out the refined run moved six by about 1% of the clean boundary's resistance, or less.", "Some of these results are doubtful; see the notes after them."], "results": {"r²SCAN": {"specific_resistance_fOhm_m2": 0.522, "conductance_per_fOhm_m2": 0.7143, "perfect_crystal's_ballistic_conductance_per_fOhm_m2": 1.14, "percent_of_channels_reflected": 37.3, "specific_resistance_by_spin_fOhm_m2": {"up": 1.03, "down": 1.06}, "program's_estimate_of_the_k_sum's_error_in_the_conductance_percent": 0.8}, "PBEsol": {"specific_resistance_fOhm_m2": 0.559, "conductance_per_fOhm_m2": 0.6961, "perfect_crystal's_ballistic_conductance_per_fOhm_m2": 1.14, "percent_of_channels_reflected": 38.9, "specific_resistance_by_spin_fOhm_m2": {"up": 1.12, "down": 1.12}, "program's_estimate_of_the_k_sum's_error_in_the_conductance_percent": 0.8}, "LDA": {"specific_resistance_fOhm_m2": 0.556, "conductance_per_fOhm_m2": 0.6977, "perfect_crystal's_ballistic_conductance_per_fOhm_m2": 1.14, "percent_of_channels_reflected": 38.8, "specific_resistance_by_spin_fOhm_m2": {"up": 1.11, "down": 1.11}, "program's_estimate_of_the_k_sum's_error_in_the_conductance_percent": 0.8}}, "clean_boundary's_specific_resistance_fOhm_m2": {"r²SCAN": 0.25, "PBEsol": 0.247, "LDA": 0.243}, "added_resistance_fOhm_m2": {"r²SCAN": 0.273, "PBEsol": 0.313, "LDA": 0.313}, "added_as_percent_of_the_clean": {"r²SCAN": 109, "PBEsol": 127, "LDA": 129}, "in_r²SCAN": {"guest's_neighbours_within_1.25_times_its_shortest_bonds_A": {"Cu": [2.43, 2.53, 2.53, 2.58, 2.58, 2.67, 2.67, 2.73, 2.73, 2.74, 2.77]}, "widening_over_the_clean_boundary_A": 0.03, "grains'_slide_from_the_start_A": 0.05, "largest_change_in_a_distance_under_3.5_A_from_the_start_A": 0.03, "guest's_Bader_charge_e": 0.64}, "guest's_moment_muB": {"r²SCAN": 0.85, "PBEsol": 0.0, "LDA": 0.0}, "notes_on_the_results": {"doubts": ["The methods' moments on the guest differ by over half."]}}, {"guests_per_nm2": 2.61, "guests'_spacing_along_their_rows_and_between_those_A": [5.1, 7.6], "doubts": ["What a magnetic guest adds has differed up to tenfold between our functionals, and the main one needn't be the best. Outside MoSi2, our only test of such guests is that leaving out the refined run moved six by about 1% of the clean boundary's resistance, or less.", "Some of these results are doubtful; see the notes after them."], "results": {"r²SCAN": {"specific_resistance_fOhm_m2": 0.968, "conductance_per_fOhm_m2": 0.542, "perfect_crystal's_ballistic_conductance_per_fOhm_m2": 1.14, "percent_of_channels_reflected": 52.4, "specific_resistance_by_spin_fOhm_m2": {"up": 1.99, "down": 1.88}, "program's_estimate_of_the_k_sum's_error_in_the_conductance_percent": 0.9}, "PBEsol": {"specific_resistance_fOhm_m2": 1.0, "conductance_per_fOhm_m2": 0.5318, "perfect_crystal's_ballistic_conductance_per_fOhm_m2": 1.14, "percent_of_channels_reflected": 53.4, "specific_resistance_by_spin_fOhm_m2": {"up": 2.01, "down": 2.01}, "program's_estimate_of_the_k_sum's_error_in_the_conductance_percent": 0.9}, "LDA": {"specific_resistance_fOhm_m2": 1.0, "conductance_per_fOhm_m2": 0.5322, "perfect_crystal's_ballistic_conductance_per_fOhm_m2": 1.14, "percent_of_channels_reflected": 53.4, "specific_resistance_by_spin_fOhm_m2": {"up": 2.01, "down": 2.01}, "program's_estimate_of_the_k_sum's_error_in_the_conductance_percent": 0.9}}, "clean_boundary's_specific_resistance_fOhm_m2": {"r²SCAN": 0.25, "PBEsol": 0.247, "LDA": 0.243}, "added_resistance_fOhm_m2": {"r²SCAN": 0.718, "PBEsol": 0.757, "LDA": 0.76}, "added_as_percent_of_the_clean": {"r²SCAN": 288, "PBEsol": 307, "LDA": 313}, "in_r²SCAN": {"guest's_neighbours_within_1.25_times_its_shortest_bonds_A": {"Cu": [2.44, 2.54, 2.54, 2.56, 2.56, 2.66, 2.67, 2.67, 2.8, 2.8, 2.82]}, "widening_over_the_clean_boundary_A": 0.07, "grains'_slide_from_the_start_A": 0.19, "largest_change_in_a_distance_under_3.5_A_from_the_start_A": 0.32, "guest's_Bader_charge_e": 0.62}, "guest's_moment_muB": {"r²SCAN": 0.68, "PBEsol": 0.0, "LDA": 0.0}, "notes_on_the_results": {"doubts": ["The methods' moments on the guest differ by over half."]}}, {"guests_per_nm2": 5.21, "guests'_spacing_along_their_rows_and_between_those_A": [2.5, 7.6], "doubts": ["Some of these results are doubtful; see the notes after them."], "results": {"r²SCAN": {"specific_resistance_fOhm_m2": 0.986, "conductance_per_fOhm_m2": 0.5364, "perfect_crystal's_ballistic_conductance_per_fOhm_m2": 1.14, "percent_of_channels_reflected": 52.9, "program's_estimate_of_the_k_sum's_error_in_the_conductance_percent": 0.7}, "PBEsol": {"specific_resistance_fOhm_m2": 0.965, "conductance_per_fOhm_m2": 0.5429, "perfect_crystal's_ballistic_conductance_per_fOhm_m2": 1.14, "percent_of_channels_reflected": 52.4, "program's_estimate_of_the_k_sum's_error_in_the_conductance_percent": 0.7}, "LAK": {"specific_resistance_fOhm_m2": 1.0, "conductance_per_fOhm_m2": 0.5318, "perfect_crystal's_ballistic_conductance_per_fOhm_m2": 1.14, "percent_of_channels_reflected": 53.3, "program's_estimate_of_the_k_sum's_error_in_the_conductance_percent": 0.7}}, "clean_boundary's_specific_resistance_fOhm_m2": {"r²SCAN": 0.25, "PBEsol": 0.247, "LAK": 0.255}, "added_resistance_fOhm_m2": {"r²SCAN": 0.737, "PBEsol": 0.719, "LAK": 0.747}, "added_as_percent_of_the_clean": {"r²SCAN": 295, "PBEsol": 292, "LAK": 293}, "agreement": "All 3 methods with a value have it raise the resistance, by 292% to 295%.", "in_r²SCAN": {"guest's_neighbours_within_1.25_times_its_shortest_bonds_A": {"Mo": [2.53, 2.53], "Cu": [2.71, 2.71, 2.73, 2.73, 2.73, 2.73, 2.81, 2.81, 2.81, 2.81, 2.95, 2.95]}, "widening_over_the_clean_boundary_A": 0.16, "grains'_slide_from_the_start_A": 1.32, "largest_change_in_a_distance_under_3.5_A_from_the_start_A": 1.01, "guest's_Bader_charge_e": 0.46}, "notes_on_the_results": {"doubts": ["From its start at the searched site the grains slid by 1.3 Å, and neighbours' distances changed by up to 1.0 Å. So the boundary has changed its form, and the added resistance includes that.", "In r²SCAN and PBEsol and LAK this cell or the clean one lacks the second, refined self-consistent run, so their difference is less sure."]}}], "the_boundary": {"about": "In r²SCAN, for the clean boundary in the periodic bicrystal. A bond joins atoms within 3.05 Å. An atom is disturbed if its neighbours lie, as a root mean square, over a tenth of the shortest bond from their places in either grain.", "lattice_constants_A": [3.576, 3.576, 3.576], "energy_J_m2": 0.876, "excess_volume_A3_per_A2": 0.25, "repeat's_area_A2": 19.2, "the_boundary's_plane_is": "a glide plane", "disturbed_atoms_per_nm2": 41.7, "net_bonds_missing_per_nm2": 31.3, "shortest_distances_A": {"bicrystal": {"Cu–Cu": 2.36}, "bulk": {"Cu–Cu": 2.53}}}, "structure_at_5.21_guests_per_nm2": {"guest's_place_among_the_atoms_between_counted_from_0": 14, "repeat_in_the_plane_A": [[2.5284, 0.0, 0.0], [0.0, 7.5851, 0.0]], "lower_crystal": {"fills_the_heights_below_A": 3.107, "vectors_A": [[-2.5284, 0.0, 0.0], [0.0, -7.5851, 0.0], [1.2642, 2.107, 0.5959]], "atoms_A": [["Cu", 0.007, 6.735, 6.385]]}, "atoms_between_A": [["Cu", 1.271, 3.783, 3.407], ["Cu", 0.007, 5.896, 4.001], ["Cu", 1.272, 0.419, 4.597], ["Cu", 0.008, 2.514, 5.196], ["Cu", 1.272, 4.626, 5.782], ["Cu", 0.009, 6.755, 6.38], ["Cu", 1.273, 1.255, 7.012], ["Cu", 0.009, 3.334, 7.573], ["Cu", 1.274, 5.492, 8.119], ["Cu", 0.01, 0.018, 8.813], ["Cu", 1.274, 2.058, 9.477], ["Cu", 0.01, 4.241, 9.85], ["Cu", 1.274, 6.282, 10.483], ["Cu", 1.276, 3.209, 11.653], ["Mo", 0.012, 0.814, 11.655], ["Cu", 1.277, 6.28, 12.826], ["Cu", 0.013, 4.24, 13.458], ["Cu", 1.278, 2.057, 13.831], ["Cu", 0.014, 0.017, 14.495], ["Cu", 1.278, 5.492, 15.19], ["Cu", 0.015, 3.334, 15.733], ["Cu", 1.28, 1.255, 16.294], ["Cu", 0.016, 6.754, 16.931], ["Cu", 1.281, 4.624, 17.526], ["Cu", 0.017, 2.513, 18.11], ["Cu", 1.281, 0.42, 18.711], ["Cu", 0.018, 5.894, 19.307], ["Cu", 1.282, 3.783, 19.901], ["Cu", 0.018, 1.679, 20.5], ["Cu", 1.283, 7.158, 21.093]], "upper_crystal": {"fills_the_heights_above_A": 21.391, "vectors_A": [[2.5284, 0.0, 0.0], [0.0, 7.5851, 0.0], [-1.2642, -2.107, 0.5959]], "atoms_A": [["Cu", 0.02, 2.521, 18.114]]}}, "run_times": ["r²SCAN relaxation between two leads, in our DFT code (54 atoms): 12 s on one H200.", "r²SCAN relaxation of a bicrystal and its third vector, in our DFT code, 3 runs (40 to 160 atoms): 98 to 478 s each on 32 vCPUs (AMD EPYC, Intel Xeon).", "r²SCAN relaxation of a bicrystal and its third vector, in our DFT code, 2 runs (80 to 160 atoms): 10 s each on one H200.", "r²SCAN relaxation between two leads, in our DFT code, in which at least one calculation stopped for want of memory: 1,433 s on 32 vCPUs (Intel Xeon).", "r²SCAN relaxation between two leads, in our DFT code, 3 runs (54 to 216 atoms): 173 to 2,777 s each on 32 vCPUs (Intel Xeon).", "r²SCAN transmission in our DFT code, 2 runs (160 to 320 atoms): 206 to 609 s each on one H100.", "PBEsol transmission in our DFT code, 2 runs (160 to 320 atoms): 190 to 438 s each on one H100.", "LDA transmission in our DFT code, 2 runs (160 to 320 atoms): 207 to 592 s each on one H100.", "r²SCAN transmission in our DFT code, 2 runs (80 atoms): 237 to 541 s each on 32 vCPUs (AMD EPYC).", "PBEsol transmission in our DFT code, 2 runs (80 atoms): 201 to 450 s each on 32 vCPUs (AMD EPYC).", "LDA transmission in our DFT code (80 atoms): 1,073 s on 32 vCPUs (Intel Xeon).", "r²SCAN relaxation of a bicrystal and its third vector, in our DFT code (40 atoms): 14 s on 16 vCPUs (AMD EPYC).", "LAK transmission in our DFT code, 2 runs (80 atoms): 809 to 1,808 s each on 32 vCPUs (Intel Xeon)."]}